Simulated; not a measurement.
{"formula": "Tc2P3", "space_group": "C2/m", "property": "Seebeck coefficient against doping and temperature", "of": {"carriers": "electrons"}, "method": {"name": "Boltzmann equation at a constant relaxation time, on HSE06's bands with spin–orbit coupling, as our own script fitted them to its levels and r²SCAN's", "program": "The DFT code and BoltzTraP2 26.3.1", "known_error": "In our tests on five undoped semimetals at 300 K, it had the wrong sign in two, and missed the measured coefficients by 8 to 79 μV/K, while it gave another, Fe₂VAl, a false gap of about 1 eV. In later tests with the DFT code on ScAs and WSi₂, whose bands overlap by over 1 eV, it had the right signs, and missed their small coefficients by up to 7 μV/K. Our only test on a doped crystal whose bands overlap by over 0.1 eV in r²SCAN was Cu₃SbSe₄, which is really a semiconductor, and there it missed measured coefficients by up to 370 μV/K."}, "notes": ["Each mass is that of one parabolic band with as many electrons and the same conductivity or Seebeck coefficient. Those are of the electrons alone, and count the undoped crystal's own among them. The Seebeck mass is null where no such band was found.", "The values without an axis are for grains of all orientations side by side. In so low a symmetry the axes are the conductivity's principal ones, which are found anew at each doping and temperature.", "While one sign of carrier conducts, the coefficient depends on how the relaxation time changes with energy, and not on its length. The second set of values has scattering in proportion to the density of states, which in doped crystals missed measurements by more, nearly always falling short, and sometimes had the wrong sign. Among undoped semimetals it had the measured sign in CoSi, NbP, NbAs, TaAs and ScAs, but on r²SCAN's bands not in Fe₂VAl.", "Doping only moves the Fermi level in the static crystal's bands, which is crude at 10²¹ per cm³. Phonon drag and polarons are left out, and whether the crystal can be so doped or so heated isn't calculated."], "caution": "Some of these results are doubtful; see the notes after them.", "structure": {"cell": {"a": 12.337, "b": 3.11, "c": 9.012, "beta": 123.94}, "sites": [["Tc", "4i", 0.1337, 0, 0.3548], ["Tc", "4i", 0.2498, 0, 0.1366], ["P", "4i", 0.0896, 0, 0.8228], ["P", "4i", 0.3895, 0, 0.4604], ["P", "4i", 0.402, 0, 0.8705]], "relaxed_in": "r²SCAN", "starting_structure": "a calculated one from the Materials Project"}, "values": {"net_doping_per_cm3": [1e+18, 1e+19, 1e+20, 1e+21], "seebeck_coefficient_microvolt_per_K": {"300 K": [2, 2, 2, 3], "600 K": [4, 4, 4, 3], "900 K": [5, 5, 4, 2]}, "seebeck_coefficient_with_scattering_by_density_of_states_microvolt_per_K": {"300 K": [11, 11, 13, 14], "600 K": [11, 11, 12, 14], "900 K": [8, 8, 8, 12]}, "seebeck_coefficient_by_axis_microvolt_per_K": {"best conducting": {"300 K": [1, 1, 1, 0], "600 K": [-1, -1, -1, -1], "900 K": [-2, -2, -2, -4]}, "second": {"300 K": [3, 3, 4, 7], "600 K": [9, 9, 9, 10], "900 K": [14, 14, 14, 12]}, "third": {"300 K": [6, 6, 6, 6], "600 K": [11, 11, 11, 8], "900 K": [14, 14, 13, 7]}}, "conductivity_over_relaxation_time_1e18_per_ohm_m_s": {"300 K": [170, 170, 170, 160], "600 K": [170, 170, 170, 160], "900 K": [170, 170, 170, 160]}, "conductivity_over_relaxation_time_by_axis_1e18_per_ohm_m_s": {"best conducting": {"300 K": [290, 290, 290, 290], "600 K": [290, 290, 290, 290], "900 K": [290, 290, 290, 290]}, "second": {"300 K": [140, 140, 140, 130], "600 K": [140, 140, 140, 130], "900 K": [140, 140, 140, 140]}, "third": {"300 K": [69, 69, 68, 65], "600 K": [69, 69, 69, 66], "900 K": [71, 71, 70, 68]}}, "undoped_seebeck_coefficient_microvolt_per_K": {"300 K": 2, "600 K": 4, "900 K": 5}, "undoped_seebeck_coefficient_with_scattering_by_density_of_states_microvolt_per_K": {"300 K": 11, "600 K": 11, "900 K": 7}, "undoped_seebeck_coefficient_by_axis_microvolt_per_K": {"best conducting": {"300 K": 1, "600 K": -1, "900 K": -2}, "second": {"300 K": 3, "600 K": 9, "900 K": 14}, "third": {"300 K": 6, "600 K": 11, "900 K": 14}}, "undoped_conductivity_over_relaxation_time_1e18_per_ohm_m_s": {"300 K": 170, "600 K": 170, "900 K": 170}, "undoped_conductivity_over_relaxation_time_by_axis_1e18_per_ohm_m_s": {"best conducting": {"300 K": 290, "600 K": 290, "900 K": 290}, "second": {"300 K": 140, "600 K": 140, "900 K": 140}, "third": {"300 K": 69, "600 K": 69, "900 K": 71}}, "undoped_carriers_of_each_sign_per_cm3": {"300 K": 5.6e+21, "600 K": 5.6e+21, "900 K": 5.6e+21}, "fermi_level_above_the_conduction_band_bottom_eV": {"300 K": [1.33, 1.33, 1.34, 1.41], "600 K": [1.33, 1.33, 1.34, 1.4], "900 K": [1.33, 1.33, 1.34, 1.4]}, "conductivity_mass_in_electron_masses": {"300 K": [2.0, 2.0, 2.0, 2.2], "600 K": [2.0, 2.0, 2.0, 2.1], "900 K": [2.0, 2.0, 2.0, 2.1]}, "seebeck_mass_in_electron_masses": {"300 K": [null, null, null, null], "600 K": [0.34, 0.34, 0.35, 0.46], "900 K": [0.36, 0.36, 0.38, 0.55]}, "overlap_of_these_bands_eV": 2.5}, "ground_state": {"method": "r²SCAN", "program": "dft", "energy_above_hull_meV_per_atom": 0, "magnetic_order": "none"}, "notes_on_the_results": {"notes": ["The bands are r²SCAN's, corrected by a fit to HSE06's own levels at 61 k-points. Near the edges the fit misses a point that is left out of it by about 18 meV, on average.", "The bands have an overlap of 2.50 eV, against an overlap of 1.94 eV in r²SCAN with spin–orbit coupling. A narrow gap or an overlap can change much with the method, and these results with it. HSE06 was made self-consistent on a thin k-mesh, which can widen a narrow gap by about 0.05 eV.", "Within 0.3 eV of their bottom, the conduction bands have minima at the zone-boundary point k = (1, 0, −0.5) (one valley). Here k is in the reciprocal axes of the conventional cell. Valleys with a barrier of under 15 meV between them count as one.", "BoltzTraP2 interpolated the bands from 610 k-points that symmetry leaves distinct, and misses further points in and around the overlap by about 5 meV.", "If the real crystal has a gap, even HSE06 may leave it too narrow or closed, since the structure was relaxed without one, which can move the bonds that set it.", "The undoped crystal's own electrons and holes change the coefficient by 10 μV/K or more up to 10²¹ per cm³ at 300 K, up to 10²¹ at 600 K and up to 10²¹ at 900 K, and the second set's often at heavier doping and lower temperature too. Those values, of which some even have their sign reversed, hang on the overlap, and on giving electrons and holes the same relaxation time.", "The undoped values hang on the overlap, and the coefficient above all on the assumption that electrons and holes have the same relaxation time.", "No doping that was calculated gives the coefficient the carriers' own sign, so they have no power factor."]}, "run_times": {"this_property": ["r²SCAN+SOC single point with band energies, 8 runs (10 atoms, 400 k-points): from 18 s (bands at 85 k-points) to 47 s (bands at 130 k-points) on 16 vCPUs (AMD EPYC), summing to 4.5 min.", "Gaussian-process model of a hybrid's correction to the bands, 4 runs: 1 to 2 s each on 4 vCPUs, summing to 5 s.", "HSE06+SOC single point with band energies, 3 runs (10 atoms, 36 k-points, light settings): from 1.7 min to 2.0 min (both of those: bands at 15 k-points) on 16 vCPUs (AMD EPYC), summing to 5.6 min.", "BoltzTraP2, band interpolation and Boltzmann transport (10 atoms, 16 bands, 610 irreducible k-points): 20 s on 4 vCPUs (AMD EPYC).", "BoltzTraP2, band interpolation and search for valleys (10 atoms, 16 bands, 610 irreducible k-points): 9 s on 4 vCPUs (AMD EPYC).", "Together these used 2.7 vCPU-hours."]}}